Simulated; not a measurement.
{"formula": "MgBeTe2", "space_group": "Pmn2_1", "property": "orbital make-up of the electronic states", "method": {"name": "r²SCAN+rVV10, with Löwdin's projections of the states", "program": "our DFT code", "known_error": "In our tests on 61 crystals, our DFT code and VASP agreed within 0.05 eV on a centre and 1 point on a share nine times in ten, but another choice of orbitals often changes a share by 10 to 60% of itself, and typically moves a centre by 0.1 eV, or by 0.3 for an early metal's d and 0.7 for a metal's p."}, "notes": ["Our DFT code projects the states on free atoms' orbitals, made orthogonal by Löwdin's method, and our own script averages over energy, so counts and shares are approximate.", "A shell's centre is the mean energy of the middle 80% of its filled states, over all its element's atoms, and its marks are the means around their 10% and 90% points. Its count includes its share of the bonds, so a formally empty shell has one too.", "Energies are from the valence-band top, and states are counted down to −17 eV. A shell may have gaps between its marks, so its centre is a mean and needn't be a level. Weight in a distant band can pull a mark far out, and the centre too.", "The shares of the highest filled and the lowest empty state are means over any states that are degenerate with them. Those within 0.3 eV can differ, since a flatter band nearby can outweigh that state.", "These states are calculated without spin–orbit coupling, which would split Te 5p.", "The remaining notes are on the crystal's structure and ground state.", "The gap in r²SCAN+rVV10 is typically 20 to 30% too narrow, by our tests.", "With spin–orbit coupling a gap in r²SCAN+rVV10 is usually too narrow, so it needn't be nearer the real one than the gap without."], "caution": "Some of these results are doubtful; see the notes after them.", "structure": {"cell": {"a": 4.21, "b": 8.663, "c": 6.021}, "sites": [["Mg", "2a", 0, 0.1397, 0], ["Be", "2a", 0, 0.6099, 0.0027], ["Te", "2a", 0, 0.3987, 0.2755], ["Te", "2a", 0, 0.8535, 0.2079]], "relaxed_in": "r²SCAN+rVV10", "starting_structure": "a calculated one from the Alexandria database"}, "values": {"filled_shells": {"Te 5s": {"electrons_per_atom": 1.6, "centre_eV": -10.66, "lower_mark_eV": -11.3, "upper_mark_eV": -9.0}, "Te 5p": {"electrons_per_atom": 4.7, "centre_eV": -2.17, "lower_mark_eV": -4.1, "upper_mark_eV": -0.7}}, "shares_within_0.3_eV_of_the_valence_band_top_percent": {"Te 5p": 95, "the rest": 5}, "shares_within_0.3_eV_of_the_conduction_band_bottom_percent": {"Te 5s": 10, "Te 5p": 4, "the rest": 87}, "shares_of_the_highest_filled_state_percent": {"Te 5p": 97, "the rest": 3}, "shares_of_the_lowest_empty_state_percent": {"Te 5s": 11, "Te 5p": 2, "the rest": 87}}, "ground_state": {"method": "r²SCAN+rVV10", "program": "our DFT code", "energy_above_hull_meV_per_atom": 49, "magnetic_order": "none"}, "notes_on_the_results": {"notes": ["The rest of the states lies in shells that aren't named, such as most elements' outer s, or in no orbital, as between the atoms. At the conduction-band bottom it is so large that the named shells are a poor description. Most metals' empty p shells aren't projected on, so their neighbours' counts and shares take in part of that weight."]}, "run_times": {"this_property": ["Our DFT code, r²SCAN+rVV10 single point with density of states (8 atoms, 72 k-points, 819-point k-mesh for the density of states): 17 s on 16 vCPUs (AMD EPYC)."]}}